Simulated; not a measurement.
{"title": "La dissolved in TiSi₂", "series": ["Guests in TiSi₂, on the Si site", "Guests in TiSi₂, on the Ti site", "La in silicides, on a metal's site", "La in silicides, on a non-metal's site"], "method": "Plane-wave PAW DFT in our DFT code, in a neutral periodic cell of the ideal crystal, of fixed size, at 0 K, with no zero-point energy or spin–orbit coupling. The learned potential PET-OMat-S 1.0 proposed starting structures, and gives none of the values. r²SCAN relaxed them with quicker settings: a 2×2×2 k-mesh, a smearing of 0.2 eV, coarser grids, larger cores for a host's late metals, and plane waves that fade out around 390 eV. r²SCAN's energies are single points at those structures, on a 6×6×5 mesh (interpolated from a coarser one) with that cutoff at 390 eV and a search for lower electronic and magnetic states, and are extrapolated from a smearing of 0.1 eV to none. PBEsol, RPBE and optB86b-vdW gave single points on the coarse mesh, with spin only where r²SCAN has moments and with those structures stretched to each one's own lattice, and take r²SCAN's correction for the mesh.", "definitions": "A solution energy is that of putting one guest atom in the crystal, and is positive where that costs energy. The guest comes from double hexagonal close-packed La. A removed host atom goes to a reservoir at either of two limits. Each is where the host meets that pure element (hexagonal close-packed Ti; diamond-cubic Si) or, if that comes first, where the other element's vacancies cost nothing. Each method has its own limits, which are named as in r²SCAN. These are outer bounds, which ignore antisites, the host's other compounds and any that the guest would form. A relaxation volume is by how much the defect would swell the crystal at a fixed shape (which the bulk modulus also assumes), from the cell's pressure. The strain energy is roughly what that swelling would take off the solution energy, and hasn't been taken off. A route's highest saddle includes the making of any vacancy, and so is its activation energy in equilibrium, along its easiest direction. Routes and sites that aren't listed aren't compared, and may be lower.", "known_errors": "These solution energies haven't been checked against measurements. In compounds, activation energies were on average 51% off the measured ones, and 9 of 10 were too high. That misses our mark for the values. In tests, a final mesh 1.6 times as dense moved 9 solution energies by 0.03 eV on average (0.9% of their size, and 0.06 eV at most). Cells of twice the size moved 15 solution energies by 0.05 eV on average (1.4% of their size, and 0.19 eV at most). VASP in our DFT code's place moved 9 solution energies by 0.01 eV on average (0.3% of their size, and 0.03 eV at most).", "doubts": ["Some of these results are doubtful; see the notes after them."], "host": {"name": "TiSi₂", "structure": "the C54 phase", "space_group": "Fddd (70)", "r²SCAN lattice constants, Å": [4.779, 8.227, 8.523], "r²SCAN bulk modulus, GPa": 151, "supercell": "96 sites, at least 11.85 Å from their images", "formation energy, eV per atom": {"r²SCAN": -0.53, "PBEsol": -0.67, "RPBE": -0.52, "optB86b-vdW": -0.55}, "r²SCAN mean Bader charges, e": {"Ti": 1.25, "Si": -0.62}, "r²SCAN chemical potentials, in eV from the pure elements'": {"Ti-rich": {"Ti": 0.0, "Si": -0.79}, "Si-rich": {"Ti": -1.59, "Si": 0.0}}}, "sites": {"on the Ti site": {"solution energy, eV": {"against pure Ti": {"r²SCAN": 4.58, "PBEsol": 4.58, "RPBE": 4.27, "optB86b-vdW": 4.26}, "Ti-rich": {"r²SCAN": 4.58, "PBEsol": 4.58, "RPBE": 4.27, "optB86b-vdW": 4.26}, "Si-rich": {"r²SCAN": 2.99, "PBEsol": 2.57, "RPBE": 2.72, "optB86b-vdW": 2.61}}, "agreement": "r²SCAN, PBEsol, RPBE and optB86b-vdW put its value against pure Ti from 4.26 to 4.58 eV, a spread of 7% of r²SCAN's value.", "in r²SCAN": {"guest's nearest atoms' distances, Å": {"Si": [2.75, 2.75, 2.89, 2.89, 2.94, 2.94, 3.03, 3.03, 3.28, 3.28], "Ti": [3.11, 3.11, 3.51, 3.51]}, "guest's Bader charge, e": 1.05, "guest's Bader volume, Å³": 19.1, "guest's moment, μB": 0.0, "relaxation volume, Å³": 25.8, "those distances in the perfect crystal, Å": {"Si": [2.55, 2.55, 2.55, 2.55, 2.74, 2.74, 2.74, 2.74, 2.78, 2.78], "Ti": [3.19, 3.19, 3.19, 3.19]}, "guest's distance from the site, Å": 0.65, "largest move of a host atom, Å": 0.75, "strain energy of the fixed cell, eV": 0.23, "atoms around the guest (x y z from it, Å)": "Si 0.54 0.99 -2.51; Si 0.54 -0.99 2.51; Si 2.25 1.77 0.33; Si 2.25 -1.78 -0.33; Si -1.83 0.72 2.19; Si -1.83 -0.72 -2.19; Si -0.68 2.95 0.02; Si -0.68 -2.95 -0.02; Ti 0.53 2.13 2.20; Ti 0.53 -2.13 -2.20; Si -2.99 1.35 0.00; Si -2.99 -1.35 0.00"}}, "on the Si site": {"solution energy, eV": {"against pure Si": {"r²SCAN": 3.15, "PBEsol": 3.22, "RPBE": 3.16, "optB86b-vdW": 2.94}, "Ti-rich": {"r²SCAN": 2.36, "PBEsol": 2.22, "RPBE": 2.38, "optB86b-vdW": 2.11}, "Si-rich": {"r²SCAN": 3.15, "PBEsol": 3.22, "RPBE": 3.16, "optB86b-vdW": 2.94}}, "agreement": "r²SCAN, PBEsol, RPBE and optB86b-vdW put its value against pure Si from 2.94 to 3.22 eV, a spread of 9% of r²SCAN's value.", "in r²SCAN": {"guest's nearest atoms' distances, Å": {"Ti": [2.68, 2.71, 2.76, 2.77, 3.04], "Si": [2.82, 2.86, 2.86, 2.97, 2.98, 3.14, 3.16, 3.26, 3.27]}, "guest's Bader charge, e": 0.58, "guest's Bader volume, Å³": 19.2, "guest's moment, μB": 0.0, "relaxation volume, Å³": 17.1, "those distances in the perfect crystal, Å": {"Si": [2.52, 2.52, 2.67, 2.79, 2.79, 3.19, 3.19, 3.19, 3.19], "Ti": [2.55, 2.55, 2.74, 2.74, 2.78]}, "guest's distance from the site, Å": 0.14, "largest move of a host atom, Å": 0.41, "strain energy of the fixed cell, eV": 0.1, "atoms around the guest (x y z from it, Å)": "Ti -1.26 -0.90 -2.20; Ti 1.25 -0.90 2.23; Ti 2.46 1.26 0.01; Ti -2.46 1.26 0.02; Si 0.00 2.82 0.02; Si 1.48 0.61 -2.37; Si -1.46 0.59 2.39; Si 2.45 -1.68 0.06; Si -2.45 -1.68 -0.03; Ti 0.00 -3.04 0.02; Si -1.22 1.95 -2.14; Si 1.22 1.95 2.17; Si 1.16 -2.19 -2.11; Si -1.16 -2.19 2.14"}}}, "compared": {"Ti-rich": {"lowest of these sites": {"r²SCAN": "Si site", "PBEsol": "Si site", "RPBE": "Si site", "optB86b-vdW": "Si site"}, "each route's highest saddle over the guest on its lowest site, or in a pair with a vacancy where that lies lower, eV": {"by Si vacancies": {"r²SCAN": 2.1, "PBEsol": 2.19, "RPBE": 2.06, "optB86b-vdW": 2.08}}, "such a pair's depth under the lowest site, with its vacancy paid for and with no clusters, eV": {"on Si sites": {"r²SCAN": 0.22, "PBEsol": 0.03, "RPBE": 0.27, "optB86b-vdW": 0.14}}}, "Si-rich": {"lowest of these sites": {"r²SCAN": "Ti site", "PBEsol": "Ti site", "RPBE": "Ti site", "optB86b-vdW": "Ti site"}, "each route's highest saddle over the guest on its lowest site, eV": {"by Si vacancies": {"r²SCAN": 2.83, "PBEsol": 3.82, "RPBE": 3.0, "optB86b-vdW": 3.09}}}}, "notes_on_the_results": {"doubts": ["In r²SCAN the guest and a vacancy on the Si sites still attract by 0.24 eV when 5.48 Å apart. If that comes from the cell's size, that site's solution, binding and activation energies are off by up to as much.", "The route by Si vacancies has doubts, which its own record lists."]}, "run_times": ["r²SCAN relaxation of the perfect supercell, in our DFT code (96 atoms): 31 s on 16 vCPUs (AMD EPYC).", "r²SCAN single points at the full cutoff, on the fine mesh with a search for lower electronic states, and on the coarse mesh, in our DFT code, 3 runs (96 atoms): 302 to 737 s each on 16 vCPUs (AMD EPYC, Intel Xeon).", "single points in PBEsol, RPBE, optB86b-vdW, in our DFT code, 3 runs (96 atoms): 50 to 100 s each on 8 vCPUs (AMD EPYC).", "relaxations of a reference crystal or molecule in each functional, in our DFT code, 8 runs (2 to 8 atoms): 5 to 85 s each on 8 vCPUs (AMD EPYC).", "a search for single sites' forms with the learned potential PET-OMat-S 1.0, which only proposes structures, 2 runs (96 atoms): 35 to 105 s each on 4 vCPUs (AMD EPYC, Intel Xeon).", "r²SCAN relaxations of one site, in our DFT code, 2 runs (96 atoms): 71 to 117 s each on 8 vCPUs (AMD EPYC)."]}